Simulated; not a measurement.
{"formula": "KHgAlF6", "space_group": "P-31c", "property": "refractive index and optical absorption", "method": {"name": "r²SCAN by independent particles, moved to HSE06's gap, without excitons, local fields, phonons or spin–orbit coupling", "program": "dft", "known_error": "In our tests on 54 crystals with direct gaps over 1.2 eV, it missed the refractive index measured below the gap by 3% on average, while Abbe numbers were about a quarter too high, and absorption near the edge was often only half the measured."}, "notes": ["If p, d or f levels of Hg form a band edge, spin–orbit coupling mixes them, which can brighten a weak or forbidden transition, though not one that parity forbids, and can shrink the spread between polarisations.", "The onsets rest on HSE06's gap, which is too narrow in such halides, and leave out excitons, which lower a real edge and so take back part of that error. In our tests on five, that gap lay from 1.5 eV under the measured edge of absorption to 0.3 above it.", "The remaining notes are on the crystal's structure and ground state.", "The gap of a halide in r²SCAN is typically 25 to 35% too narrow, by our tests.", "With spin–orbit coupling a gap in r²SCAN is usually too narrow, so it needn't be nearer the real one than the gap without."], "caution": "Some of these results are doubtful; see the notes after them.", "structure": {"cell": {"a": 5.629, "c": 10.503}, "sites": [["K", "2b", 0, 0, 0], ["Hg", "2c", "1/3", "2/3", 0.25], ["Al", "2d", "2/3", "1/3", 0.25], ["F", "12i", 0.064, 0.4064, 0.6512]], "relaxed_in": "r²SCAN", "starting_structure": "a calculated one from the Alexandria database"}, "values": {"refractive_index_at_long_wavelengths": 1.44, "electronic_permittivity": 2.08, "refractive_index_at_589_nm": 1.45, "refractive_index_at_589_nm_by_polarisation": {"across c": 1.47, "along c": 1.42}, "birefringence_at_long_wavelengths": 0.042, "birefringence_at_589_nm": 0.045, "abbe_number": 61, "onset_of_direct_absorption_at_1_per_μm_eV": 5.8, "onset_above_band_gap_eV": 0.53, "onset_of_direct_absorption_at_10_per_μm_eV": 6.68, "direct_absorption_at_589_nm_per_μm": 0, "efficiency_of_an_ideal_solar_cell_0.5_μm_thick_by_direct_absorption_percent": 0.0}, "ground_state": {"method": "r²SCAN", "program": "dft", "energy_above_hull_meV_per_atom": 32, "magnetic_order": "none"}, "notes_on_the_results": {"notes": ["Every transition is moved up by 1.43 eV, which makes the least direct gap 5.28 eV, as in HSE06. That is also its band gap.", "The transition across r²SCAN's least direct gap, at Γ, is weak: its Kane energy 2|p|²/m is 0.10 eV, as a mean over polarisations (0.15 across c and 0.00 along c). That is summed over the 4 transitions within about 0.03 eV of the lowest. The first transition at that point whose mean Kane energy is 1 eV or more lies 1.26 eV higher.", "Direct absorption that is under 1 per μm, but can still matter in a thick piece, begins at the least direct gap of 5.28 eV.", "Some polarisation reaches 1 per μm at 5.63 eV, and at 6.48 eV all of them do, a spread of 0.85 eV. By axis, it is first reached at 5.63 eV across c and 6.48 eV along c. In between, the strongest absorption falls back to 1.0 per μm, at 6.24 eV.", "Up to 12 eV, the mean ε₂, smoothed by 0.1 eV, has 6 peaks, of which the lowest in energy and the most prominent are 1.7 at 7.2 eV, 1.5 at 7.7 eV, 0.76 at 8.6 eV and 0.63 at 10.4 eV.", "Spin–orbit coupling, which is left out, narrows the least direct gap by 0.16 eV, and may move the onsets by as much."]}, "run_times": {"this_property": ["HSE06 single point (18 atoms, 32 k-points): 20 s on 16 vCPUs (Intel Xeon).", "r²SCAN single point with independent-particle optics (18 atoms, 75 k-points, 134 bands, k·p interpolation between the k-points): 54 s on 4 vCPUs (Intel Xeon).", "r²SCAN single point with independent-particle optics (18 atoms, 75 k-points, 1 k-point for the optics, 34 empty bands): 15 s on 4 vCPUs (Intel Xeon).", "Together these used 9.9 vCPU-minutes."]}}